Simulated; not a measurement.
{"material": "amorphous Si₀.₆Ge₀.₄O₁.₄₅N₀.₃₆ on GaN", "family": "amorphous insulators on GaN and silicon carbide", "design": {"channel": "GaN", "host": "Si", "guest": "Ge", "share": 0.4, "nitrogen": 0.2}, "what": "one periodic stack of amorphous Si₀.₆Ge₀.₄O₁.₄₅N₀.₃₆ and GaN(0001), with two interfaces", "formula": "Ga120Ge18H18N138O72Si27", "method": "Quenched from the melt with the learned potential PET-MAD, and partly relaxed in r²SCAN with the channel's inner planes held. The barriers use this stack's line-up, HSE06 edges for the channel, and dielectric-dependent PBE0 edges for the vibrating glass. The channel is two mirrored halves, whose backs are capped with hydrogen and face each other across a gap.", "check_against_measurements": {"summary": "Barriers for holes were compared with 18 photoemission values from three groups, mostly of simple oxides on GaN. A change of insulator within one group's values was 0.63 eV off, against 1.03 eV for predicting no change, but among the metal oxides alone it was hardly better than predicting no change. Barriers for electrons failed the same check (1.6 eV off, no better than no change), and oxynitrides, the interface's own dipole and the other properties are unchecked.", "properties": {"barrier for holes": {"bar": "missed, with an error in a change of 0.63 eV, where 0.5 was allowed and predicting no change gives 1.03", "least_change_taken_as_resolved": "0.65 eV"}}, "failed": {"barrier for electrons": "an error in a change of 1.63 eV, against a bar of 0.50 and 1.60 for predicting no change"}}, "known_limit": "Against 12 measured cases on GaN and SiC, ten of this method's conduction edges were within about 0.8 eV, as often high as low. MgO's was about 3 eV too low, and that of an oxide of Al and Ti 1.5 eV too high. So a change in the barrier for electrons between insulators was no better than predicting none.", "caveats": ["By our own rule, a cell is partly crystallised if its cations' strongest Bragg peak is over half a perfect crystal's. Glassy ones have 0.15 to 0.4 of it, and some lie between.", "The hybrid's gaps of these glasses can miss those of real films by about 2 eV either way. Silica's is 9.9 eV against a measured 8.9 (Afanas'ev and Stesmans, 2000), and MgO's barriers on GaN are 2.3 eV for holes and 0.1 for electrons, against a measured 1.2 and 2.8 (Supardan and colleagues, 2019)."], "against_photoemission": "This very pair wasn't compared. In the check's SiO₂ on GaN, the barrier for holes is within 0.1 eV of the median of 2 series of measurements (whose values span 1.2 eV). Nitrogen moves the valence edge, and this design may miss by another amount.", "quench_ps": 13.8, "partly_crystallised": false, "strongest_bragg_peak_of_the_cations": 0.223, "barriers_ev": {"electrons": 2.899, "holes": 0.249}, "r2scan_gap_at_one_k_point_ev": 0.514, "largest_force_left_ev_angstrom": 0.06, "structure_from_learned_potential": {"lattice_angstrom": [[9.567, 5.524, 0.0], [-9.567, 5.524, 0.0], [0.0, 0.0, 48.174]], "sites_fractional": [["Ga", 0.9924, 0.492, 0.582], ["Ga", 0.1578, 0.8263, 0.5848], ["Ga", 0.9963, 0.9935, 0.5793], ["Ga", 0.1627, 0.3399, 0.5849], ["Ga", 0.3295, 0.6734, 0.5838], ["Ga", 0.3389, 0.1659, 0.5847], ["Ga", 0.4967, 0.5032, 0.5819], ["Ga", 0.6613, 0.8294, 0.5796], ["Ga", 0.4882, 0.9866, 0.5797], ["Ga", 0.662, 0.3321, 0.5807], ["Ga", 0.8301, 0.6628, 0.582], ["Ga", 0.8346, 0.1647, 0.5811], ["N", 0.1584, 0.6618, 0.5697], ["N", 0.3256, 0.9944, 0.5699], ["N", 0.1687, 0.1686, 0.5729], ["N", 0.3299, 0.5049, 0.5699], ["N", 0.4958, 0.829, 0.5671], ["N", 0.4961, 0.3341, 0.5692], ["N", 0.6661, 0.6651, 0.5685], ["N", 0.8315, 0.9968, 0.5672], ["N", 0.6595, 0.16, 0.5712], ["N", 0.8279, 0.4951, 0.568], ["N", 0.9975, 0.8275, 0.5681], ["N", 0.9976, 0.3301, 0.568], ["Ga", 0.1657, 0.6662, 0.5292], ["Ga", 0.331, 0.9989, 0.5288], ["Ga", 0.1679, 0.1684, 0.5297], ["Ga", 0.3326, 0.5013, 0.5292], ["Ga", 0.499, 0.832, 0.5273], ["Ga", 0.4992, 0.3337, 0.5285], ["Ga", 0.6671, 0.6661, 0.5282], ["Ga", 0.8331, 0.9996, 0.5275], ["Ga", 0.6664, 0.1661, 0.5286], ["Ga", 0.8336, 0.5, 0.5281], ["Ga", 0.0, 0.8316, 0.5281], ["Ga", 0.0007, 0.3337, 0.5282], ["N", 0.0, 0.5, 0.5152], ["N", 0.1667, 0.8333, 0.5152], ["N", 0.0, 0.0, 0.5152], ["N", 0.1667, 0.3333, 0.5152], ["N", 0.3333, 0.6667, 0.5152], ["N", 0.3333, 0.1667, 0.5152], ["N", 0.5, 0.5, 0.5152], ["N", 0.6667, 0.8333, 0.5152], ["N", 0.5, 0.0, 0.5152], ["N", 0.6667, 0.3333, 0.5152], ["N", 0.8333, 0.6667, 0.5152], ["N", 0.8333, 0.1667, 0.5152], ["Ga", 0.0, 0.5, 0.4746], ["Ga", 0.1667, 0.8333, 0.4746], ["Ga", 0.0, 0.0, 0.4746], ["Ga", 0.1667, 0.3333, 0.4746], ["Ga", 0.3333, 0.6667, 0.4746], ["Ga", 0.3333, 0.1667, 0.4746], ["Ga", 0.5, 0.5, 0.4746], ["Ga", 0.6667, 0.8333, 0.4746], ["Ga", 0.5, 0.0, 0.4746], ["Ga", 0.6667, 0.3333, 0.4746], ["Ga", 0.8333, 0.6667, 0.4746], ["Ga", 0.8333, 0.1667, 0.4746], ["N", 0.1667, 0.6667, 0.4613], ["N", 0.3333, 1.0, 0.4613], ["N", 0.1667, 0.1667, 0.4613], ["N", 0.3333, 0.5, 0.4613], ["N", 0.5, 0.8333, 0.4613], ["N", 0.5, 0.3333, 0.4613], ["N", 0.6667, 0.6667, 0.4613], ["N", 0.8333, 1.0, 0.4613], ["N", 0.6667, 0.1667, 0.4613], ["N", 0.8333, 0.5, 0.4613], ["N", 0.0, 0.8333, 0.4613], ["N", 1.0, 0.3333, 0.4613], ["Ga", 0.1667, 0.6667, 0.4207], ["Ga", 0.3333, 1.0, 0.4207], ["Ga", 0.1667, 0.1667, 0.4207], ["Ga", 0.3333, 0.5, 0.4207], ["Ga", 0.5, 0.8333, 0.4207], ["Ga", 0.5, 0.3333, 0.4207], ["Ga", 0.6667, 0.6667, 0.4207], ["Ga", 0.8333, 1.0, 0.4207], ["Ga", 0.6667, 0.1667, 0.4207], ["Ga", 0.8333, 0.5, 0.4207], ["Ga", 0.0, 0.8333, 0.4207], ["Ga", 1.0, 0.3333, 0.4207], ["N", 0.0, 0.5, 0.4074], ["N", 0.1667, 0.8333, 0.4074], ["N", 0.0, 0.0, 0.4074], ["N", 0.1667, 0.3333, 0.4074], ["N", 0.3333, 0.6667, 0.4074], ["N", 0.3333, 0.1667, 0.4074], ["N", 0.5, 0.5, 0.4074], ["N", 0.6667, 0.8333, 0.4074], ["N", 0.5, 0.0, 0.4074], ["N", 0.6667, 0.3333, 0.4074], ["N", 0.8333, 0.6667, 0.4074], ["N", 0.8333, 0.1667, 0.4074], ["Ga", 0.0, 0.5, 0.3668], ["Ga", 0.1667, 0.8333, 0.3668], ["Ga", 0.0, 0.0, 0.3668], ["Ga", 0.1667, 0.3333, 0.3668], ["Ga", 0.3333, 0.6667, 0.3668], ["Ga", 0.3333, 0.1667, 0.3668], ["Ga", 0.5, 0.5, 0.3668], ["Ga", 0.6667, 0.8333, 0.3668], ["Ga", 0.5, 0.0, 0.3668], ["Ga", 0.6667, 0.3333, 0.3668], ["Ga", 0.8333, 0.6667, 0.3668], ["Ga", 0.8333, 0.1667, 0.3668], ["N", 0.1667, 0.6667, 0.3535], ["N", 0.3333, 1.0, 0.3535], ["N", 0.1667, 0.1667, 0.3535], ["N", 0.3333, 0.5, 0.3535], ["N", 0.5, 0.8333, 0.3535], ["N", 0.5, 0.3333, 0.3535], ["N", 0.6667, 0.6667, 0.3535], ["N", 0.8333, 1.0, 0.3535], ["N", 0.6667, 0.1667, 0.3535], ["N", 0.8333, 0.5, 0.3535], ["N", 0.0, 0.8333, 0.3535], ["N", 1.0, 0.3333, 0.3535], ["H", 0.3333, 1.0, 0.3323], ["H", 0.1667, 0.1667, 0.3323], ["H", 0.3333, 0.5, 0.3323], ["H", 0.5, 0.8333, 0.3323], ["H", 0.6667, 0.6667, 0.3323], ["H", 0.6667, 0.1667, 0.3323], ["H", 0.8333, 0.5, 0.3323], ["H", 0.0, 0.8333, 0.3323], ["H", 1.0, 0.3333, 0.3323], ["Ga", 0.0009, 0.5022, 0.0046], ["Ga", 0.1734, 0.8446, 0.9984], ["Ga", 0.0052, 0.0075, 0.0042], ["Ga", 0.1743, 0.3365, 0.0014], ["Ga", 0.335, 0.6668, 0.9982], ["Ga", 0.3389, 0.1694, 0.002], ["Ga", 0.5023, 0.51, 0.0014], ["Ga", 0.6755, 0.8411, 0.9985], ["Ga", 0.5042, 0.0035, 0.0038], ["Ga", 0.6603, 0.3322, 0.9974], ["Ga", 0.8402, 0.678, 0.9988], ["Ga", 0.8339, 0.1746, 0.9975], ["N", 0.1689, 0.6713, 0.0118], ["N", 0.3362, 0.0026, 0.0153], ["N", 0.1714, 0.1722, 0.015], ["N", 0.3307, 0.5044, 0.0144], ["N", 0.5025, 0.8287, 0.0127], ["N", 0.5024, 0.3423, 0.0139], ["N", 0.6732, 0.6734, 0.0131], ["N", 0.8378, 0.0118, 0.0135], ["N", 0.6714, 0.1747, 0.0135], ["N", 0.8326, 0.503, 0.0105], ["N", 0.0076, 0.8397, 0.014], ["N", 0.0059, 0.3372, 0.0125], ["Ga", 0.1689, 0.669, 0.0538], ["Ga", 0.333, 1.0, 0.0548], ["Ga", 0.1679, 0.1676, 0.055], ["Ga", 0.333, 0.5009, 0.0545], ["Ga", 0.5005, 0.8315, 0.0536], ["Ga", 0.5006, 0.3346, 0.054], ["Ga", 0.6679, 0.6682, 0.0536], ["Ga", 0.8328, 0.0016, 0.0539], ["Ga", 0.6682, 0.1686, 0.0538], ["Ga", 0.8312, 0.5, 0.0534], ["Ga", 0.0014, 0.8335, 0.0542], ["Ga", 0.0004, 0.332, 0.0541], ["N", 0.0, 0.5, 0.0672], ["N", 0.1667, 0.8333, 0.0672], ["N", 0.0, 0.0, 0.0672], ["N", 0.1667, 0.3333, 0.0672], ["N", 0.3333, 0.6667, 0.0672], ["N", 0.3333, 0.1667, 0.0672], ["N", 0.5, 0.5, 0.0672], ["N", 0.6667, 0.8333, 0.0672], ["N", 0.5, 0.0, 0.0672], ["N", 0.6667, 0.3333, 0.0672], ["N", 0.8333, 0.6667, 0.0672], ["N", 0.8333, 0.1667, 0.0672], ["Ga", 0.0, 0.5, 0.1078], ["Ga", 0.1667, 0.8333, 0.1078], ["Ga", 0.0, 0.0, 0.1078], ["Ga", 0.1667, 0.3333, 0.1078], ["Ga", 0.3333, 0.6667, 0.1078], ["Ga", 0.3333, 0.1667, 0.1078], ["Ga", 0.5, 0.5, 0.1078], ["Ga", 0.6667, 0.8333, 0.1078], ["Ga", 0.5, 0.0, 0.1078], ["Ga", 0.6667, 0.3333, 0.1078], ["Ga", 0.8333, 0.6667, 0.1078], ["Ga", 0.8333, 0.1667, 0.1078], ["N", 0.1667, 0.6667, 0.1211], ["N", 0.3333, 1.0, 0.1211], ["N", 0.1667, 0.1667, 0.1211], ["N", 0.3333, 0.5, 0.1211], ["N", 0.5, 0.8333, 0.1211], ["N", 0.5, 0.3333, 0.1211], ["N", 0.6667, 0.6667, 0.1211], ["N", 0.8333, 1.0, 0.1211], ["N", 0.6667, 0.1667, 0.1211], ["N", 0.8333, 0.5, 0.1211], ["N", 0.0, 0.8333, 0.1211], ["N", 1.0, 0.3333, 0.1211], ["Ga", 0.1667, 0.6667, 0.1617], ["Ga", 0.3333, 1.0, 0.1617], ["Ga", 0.1667, 0.1667, 0.1617], ["Ga", 0.3333, 0.5, 0.1617], ["Ga", 0.5, 0.8333, 0.1617], ["Ga", 0.5, 0.3333, 0.1617], ["Ga", 0.6667, 0.6667, 0.1617], ["Ga", 0.8333, 1.0, 0.1617], ["Ga", 0.6667, 0.1667, 0.1617], ["Ga", 0.8333, 0.5, 0.1617], ["Ga", 0.0, 0.8333, 0.1617], ["Ga", 1.0, 0.3333, 0.1617], ["N", 0.0, 0.5, 0.175], ["N", 0.1667, 0.8333, 0.175], ["N", 0.0, 0.0, 0.175], ["N", 0.1667, 0.3333, 0.175], ["N", 0.3333, 0.6667, 0.175], ["N", 0.3333, 0.1667, 0.175], ["N", 0.5, 0.5, 0.175], ["N", 0.6667, 0.8333, 0.175], ["N", 0.5, 0.0, 0.175], ["N", 0.6667, 0.3333, 0.175], ["N", 0.8333, 0.6667, 0.175], ["N", 0.8333, 0.1667, 0.175], ["Ga", 0.0, 0.5, 0.2156], ["Ga", 0.1667, 0.8333, 0.2156], ["Ga", 0.0, 0.0, 0.2156], ["Ga", 0.1667, 0.3333, 0.2156], ["Ga", 0.3333, 0.6667, 0.2156], ["Ga", 0.3333, 0.1667, 0.2156], ["Ga", 0.5, 0.5, 0.2156], ["Ga", 0.6667, 0.8333, 0.2156], ["Ga", 0.5, 0.0, 0.2156], ["Ga", 0.6667, 0.3333, 0.2156], ["Ga", 0.8333, 0.6667, 0.2156], ["Ga", 0.8333, 0.1667, 0.2156], ["N", 0.1667, 0.6667, 0.2289], ["N", 0.3333, 1.0, 0.2289], ["N", 0.1667, 0.1667, 0.2289], ["N", 0.3333, 0.5, 0.2289], ["N", 0.5, 0.8333, 0.2289], ["N", 0.5, 0.3333, 0.2289], ["N", 0.6667, 0.6667, 0.2289], ["N", 0.8333, 1.0, 0.2289], ["N", 0.6667, 0.1667, 0.2289], ["N", 0.8333, 0.5, 0.2289], ["N", 0.0, 0.8333, 0.2289], ["N", 1.0, 0.3333, 0.2289], ["H", 0.3333, 1.0, 0.2501], ["H", 0.1667, 0.1667, 0.2501], ["H", 0.3333, 0.5, 0.2501], ["H", 0.5, 0.8333, 0.2501], ["H", 0.6667, 0.6667, 0.2501], ["H", 0.6667, 0.1667, 0.2501], ["H", 0.8333, 0.5, 0.2501], ["H", 0.0, 0.8333, 0.2501], ["H", 1.0, 0.3333, 0.2501], ["N", 0.9773, 0.0412, 0.7654], ["N", 0.9715, 0.2727, 0.7303], ["O", 0.7124, 0.3254, 0.7079], ["O", 0.811, 0.2699, 0.9071], ["Ge", 0.993, 0.7449, 0.8443], ["Ge", 0.8979, 0.2034, 0.8225], ["Ge", 0.4889, 0.6699, 0.8404], ["O", 0.4509, 0.5606, 0.7192], ["Si", 0.1201, 0.6081, 0.7284], ["Si", 0.5299, 0.262, 0.6413], ["Si", 0.6261, 0.2893, 0.7904], ["O", 0.5017, 0.3713, 0.6586], ["Si", 0.4625, 0.6371, 0.69], ["Si", 0.7504, 0.1743, 0.8792], ["Ge", 0.1973, 0.4219, 0.8424], ["N", 0.0093, 0.8515, 0.8157], ["O", 0.5063, 0.6684, 0.8042], ["Si", 0.1808, 0.1571, 0.9503], ["N", 0.0563, 0.3786, 0.8162], ["O", 0.5376, 0.5275, 0.7641], ["Si", 0.4455, 0.0292, 0.8986], ["O", 0.8283, 0.4939, 0.6657], ["N", 0.6084, 0.6581, 0.6714], ["Ge", 0.9557, 0.4173, 0.7876], ["Ge", 0.6716, 0.5321, 0.8462], ["Si", 0.9829, 0.9993, 0.6756], ["O", 0.0444, 0.4584, 0.9372], ["O", 0.6803, 0.5747, 0.8111], ["O", 0.4499, 0.3833, 0.9303], ["O", 0.2625, 0.0745, 0.745], ["Si", 0.6392, 0.1727, 0.6927], ["O", 0.3601, 0.1483, 0.839], ["O", 0.1965, 0.1651, 0.9174], ["Ge", 0.0762, 0.4426, 0.6423], ["O", 0.1871, 0.6835, 0.9057], ["O", 0.0067, 0.3367, 0.6725], ["Si", 0.9197, 0.2908, 0.9324], ["O", 0.8463, 0.2416, 0.9624], ["O", 0.895, 0.8924, 0.9185], ["O", 0.2031, 0.8609, 0.9604], ["Si", 0.2418, 0.775, 0.6405], ["Ge", 0.3595, 0.8729, 0.9494], ["O", 0.8044, 0.8436, 0.7131], ["O", 0.7753, 0.0413, 0.8807], ["Si", 0.7546, 0.9335, 0.8558], ["Ge", 0.8117, 0.9797, 0.6285], ["O", 0.3619, 0.5178, 0.667], ["Si", 0.3676, 0.4542, 0.9438], ["O", 0.1728, 0.6191, 0.6542], ["O", 0.7439, 0.8828, 0.9629], ["O", 0.4601, 0.1533, 0.9185], ["O", 0.5007, 0.5294, 0.6188], ["N", 0.8531, 0.0203, 0.8261], ["Ge", 0.4435, 0.1614, 0.7365], ["O", 0.3139, 0.6035, 0.8468], ["N", 0.1331, 0.8264, 0.6245], ["O", 0.5618, 0.5885, 0.8603], ["O", 0.9358, 0.9183, 0.6163], ["O", 0.7301, 0.9943, 0.7453], ["Si", 0.4941, 0.5134, 0.6514], ["Si", 0.347, 0.2506, 0.8161], ["Ge", 0.1754, 0.1541, 0.7614], ["N", 0.9503, 0.4572, 0.6202], ["Si", 0.9363, 0.2161, 0.696], ["O", 0.2289, 0.7747, 0.7238], ["O", 0.7553, 0.581, 0.7094], ["O", 0.9903, 0.199, 0.9239], ["O", 0.5854, 0.183, 0.6617], ["O", 0.2977, 0.9411, 0.883], ["O", 0.4635, 0.3251, 0.7267], ["O", 0.4596, 0.78, 0.6957], ["O", 0.4944, 0.3177, 0.7979], ["O", 0.1959, 0.5222, 0.7163], ["Ge", 0.5341, 0.1949, 0.8469], ["O", 0.0145, 0.1198, 0.6981], ["N", 0.246, 0.3415, 0.7495], ["Si", 0.0352, 0.8849, 0.6397], ["O", 0.5891, 0.8466, 0.849], ["O", 0.3485, 0.7897, 0.615], ["N", 0.8462, 0.2231, 0.7864], ["O", 0.2146, 0.1549, 0.7963], ["N", 0.4854, 0.0595, 0.7113], ["Ge", 0.3703, 0.8737, 0.7003], ["O", 0.4449, 0.9065, 0.9174], ["Si", 0.8312, 0.4955, 0.6323], ["O", 0.8447, 0.5796, 0.8509], ["Si", 0.948, 0.8954, 0.8873], ["O", 0.1747, 0.3971, 0.6212], ["O", 0.6118, 0.3209, 0.961], ["O", 0.8772, 0.7394, 0.9628], ["Si", 0.6176, 0.636, 0.789], ["N", 0.3231, 0.1605, 0.9637], ["O", 0.4656, 0.5632, 0.9671], ["Ge", 0.8065, 0.8864, 0.7473], ["O", 0.1127, 0.047, 0.6534], ["O", 0.8695, 0.1485, 0.6177], ["O", 0.028, 0.0268, 0.9637], ["O", 0.8379, 0.9864, 0.6635], ["O", 0.5738, 0.2017, 0.7614], ["N", 0.5733, 0.1086, 0.8743], ["Si", 0.1992, 0.5808, 0.928], ["N", 0.1205, 0.3517, 0.8749], ["Ge", 0.8763, 0.146, 0.7574], ["Si", 0.427, 0.4378, 0.7402], ["O", 0.5077, 0.9877, 0.9671], ["O", 0.9734, 0.5565, 0.7128], ["O", 0.0345, 0.0533, 0.8755], ["O", 0.8222, 0.2505, 0.8501], ["Si", 0.8192, 0.4862, 0.6995], ["O", 0.8312, 0.6312, 0.62], ["O", 0.765, 0.1369, 0.6922], ["O", 0.7906, 0.4241, 0.7885], ["O", 0.319, 0.3699, 0.8287], ["O", 0.4113, 0.1633, 0.6197], ["Si", 0.8741, 0.8736, 0.9509], ["N", 0.0222, 0.7993, 0.8824], ["O", 0.6727, 0.3603, 0.6211], ["O", 0.3017, 0.5165, 0.9219], ["O", 0.6513, 0.8563, 0.6168], ["N", 0.09, 0.5155, 0.7606], ["O", 0.5954, 0.3639, 0.8592], ["Si", 0.4688, 0.2544, 0.9434], ["O", 0.3134, 0.8819, 0.6668], ["O", 0.8078, 0.8296, 0.8672], ["N", 0.9454, 0.8247, 0.6714], ["O", 0.1378, 0.7146, 0.8504], ["O", 0.6114, 0.1852, 0.8157], ["O", 0.2918, 0.6828, 0.9564], ["Ge", 0.7741, 0.7159, 0.6874], ["Si", 0.1339, 0.4032, 0.7409], ["Ge", 0.0939, 0.2082, 0.8942], ["O", 0.2152, 0.3232, 0.9615], ["Si", 0.1669, 0.782, 0.8818], ["Ge", 0.9092, 0.9185, 0.8024], ["N", 0.7633, 0.7882, 0.7783]]}, "structure_after_r2scan": {"lattice_angstrom": [[9.567, 5.524, 0.0], [-9.567, 5.524, 0.0], [0.0, 0.0, 48.174]], "sites_fractional": [["Ga", 0.9926, 0.4904, 0.5824], ["Ga", 0.1583, 0.8247, 0.585], ["Ga", 0.997, 0.9921, 0.5797], ["Ga", 0.1634, 0.3386, 0.585], ["Ga", 0.3296, 0.6717, 0.5842], ["Ga", 0.3399, 0.1646, 0.5848], ["Ga", 0.4972, 0.5021, 0.5822], ["Ga", 0.6619, 0.8287, 0.5798], ["Ga", 0.4902, 0.9878, 0.5798], ["Ga", 0.6627, 0.3315, 0.5811], ["Ga", 0.8309, 0.6617, 0.5824], ["Ga", 0.836, 0.1638, 0.5814], ["N", 0.1589, 0.6606, 0.5697], ["N", 0.3265, 0.9933, 0.5698], ["N", 0.1694, 0.1673, 0.5728], ["N", 0.3308, 0.504, 0.5699], ["N", 0.4962, 0.8287, 0.5674], ["N", 0.4972, 0.3333, 0.5692], ["N", 0.6668, 0.6644, 0.5687], ["N", 0.8326, 0.9959, 0.5673], ["N", 0.6613, 0.1603, 0.571], ["N", 0.8284, 0.4943, 0.568], ["N", 0.998, 0.8264, 0.5681], ["N", 0.9982, 0.329, 0.568], ["Ga", 0.1657, 0.666, 0.5294], ["Ga", 0.331, 0.9987, 0.5289], ["Ga", 0.168, 0.1683, 0.5299], ["Ga", 0.3326, 0.5012, 0.5294], ["Ga", 0.4989, 0.8318, 0.5276], ["Ga", 0.4994, 0.3337, 0.5287], ["Ga", 0.6673, 0.666, 0.5285], ["Ga", 0.8333, 0.9996, 0.5277], ["Ga", 0.6666, 0.1661, 0.5287], ["Ga", 0.8336, 0.5, 0.5283], ["Ga", 1.0, 0.8314, 0.5283], ["Ga", 0.0008, 0.3336, 0.5284], ["N", 0.0, 0.5, 0.5152], ["N", 0.1667, 0.8333, 0.5152], ["N", 0.0, 0.0, 0.5152], ["N", 0.1667, 0.3333, 0.5152], ["N", 0.3333, 0.6667, 0.5152], ["N", 0.3333, 0.1667, 0.5152], ["N", 0.5, 0.5, 0.5152], ["N", 0.6667, 0.8333, 0.5152], ["N", 0.5, 0.0, 0.5152], ["N", 0.6667, 0.3333, 0.5152], ["N", 0.8333, 0.6667, 0.5152], ["N", 0.8333, 0.1667, 0.5152], ["Ga", 0.0, 0.5, 0.4746], ["Ga", 0.1667, 0.8333, 0.4746], ["Ga", 0.0, 0.0, 0.4746], ["Ga", 0.1667, 0.3333, 0.4746], ["Ga", 0.3333, 0.6667, 0.4746], ["Ga", 0.3333, 0.1667, 0.4746], ["Ga", 0.5, 0.5, 0.4746], ["Ga", 0.6667, 0.8333, 0.4746], ["Ga", 0.5, 0.0, 0.4746], ["Ga", 0.6667, 0.3333, 0.4746], ["Ga", 0.8333, 0.6667, 0.4746], ["Ga", 0.8333, 0.1667, 0.4746], ["N", 0.1667, 0.6667, 0.4613], ["N", 0.3333, 1.0, 0.4613], ["N", 0.1667, 0.1667, 0.4613], ["N", 0.3333, 0.5, 0.4613], ["N", 0.5, 0.8333, 0.4613], ["N", 0.5, 0.3333, 0.4613], ["N", 0.6667, 0.6667, 0.4613], ["N", 0.8333, 1.0, 0.4613], ["N", 0.6667, 0.1667, 0.4613], ["N", 0.8333, 0.5, 0.4613], ["N", 0.0, 0.8333, 0.4613], ["N", 1.0, 0.3333, 0.4613], ["Ga", 0.1667, 0.6667, 0.4207], ["Ga", 0.3333, 1.0, 0.4207], ["Ga", 0.1667, 0.1667, 0.4207], ["Ga", 0.3333, 0.5, 0.4207], ["Ga", 0.5, 0.8333, 0.4207], ["Ga", 0.5, 0.3333, 0.4207], ["Ga", 0.6667, 0.6667, 0.4207], ["Ga", 0.8333, 1.0, 0.4207], ["Ga", 0.6667, 0.1667, 0.4207], ["Ga", 0.8333, 0.5, 0.4207], ["Ga", 0.0, 0.8333, 0.4207], ["Ga", 1.0, 0.3333, 0.4207], ["N", 0.0, 0.5, 0.4074], ["N", 0.1667, 0.8333, 0.4074], ["N", 0.0, 0.0, 0.4074], ["N", 0.1667, 0.3333, 0.4074], ["N", 0.3333, 0.6667, 0.4074], ["N", 0.3333, 0.1667, 0.4074], ["N", 0.5, 0.5, 0.4074], ["N", 0.6667, 0.8333, 0.4074], ["N", 0.5, 0.0, 0.4074], ["N", 0.6667, 0.3333, 0.4074], ["N", 0.8333, 0.6667, 0.4074], ["N", 0.8333, 0.1667, 0.4074], ["Ga", 0.0, 0.5, 0.3668], ["Ga", 0.1667, 0.8333, 0.3668], ["Ga", 0.0, 0.0, 0.3668], ["Ga", 0.1667, 0.3333, 0.3668], ["Ga", 0.3333, 0.6667, 0.3668], ["Ga", 0.3333, 0.1667, 0.3668], ["Ga", 0.5, 0.5, 0.3668], ["Ga", 0.6667, 0.8333, 0.3668], ["Ga", 0.5, 0.0, 0.3668], ["Ga", 0.6667, 0.3333, 0.3668], ["Ga", 0.8333, 0.6667, 0.3668], ["Ga", 0.8333, 0.1667, 0.3668], ["N", 0.1667, 0.6667, 0.3535], ["N", 0.3333, 1.0, 0.3535], ["N", 0.1667, 0.1667, 0.3535], ["N", 0.3333, 0.5, 0.3535], ["N", 0.5, 0.8333, 0.3535], ["N", 0.5, 0.3333, 0.3535], ["N", 0.6667, 0.6667, 0.3535], ["N", 0.8333, 1.0, 0.3535], ["N", 0.6667, 0.1667, 0.3535], ["N", 0.8333, 0.5, 0.3535], ["N", 0.0, 0.8333, 0.3535], ["N", 1.0, 0.3333, 0.3535], ["H", 0.3333, 1.0, 0.3323], ["H", 0.1667, 0.1667, 0.3323], ["H", 0.3333, 0.5, 0.3323], ["H", 0.5, 0.8333, 0.3323], ["H", 0.6667, 0.6667, 0.3323], ["H", 0.6667, 0.1667, 0.3323], ["H", 0.8333, 0.5, 0.3323], ["H", 0.0, 0.8333, 0.3323], ["H", 1.0, 0.3333, 0.3323], ["Ga", 0.0013, 0.501, 0.0038], ["Ga", 0.1735, 0.843, 0.9981], ["Ga", 0.0042, 0.0055, 0.0035], ["Ga", 0.1744, 0.3347, 0.0009], ["Ga", 0.3347, 0.6652, 0.9978], ["Ga", 0.3382, 0.1678, 0.0016], ["Ga", 0.5019, 0.5084, 0.001], ["Ga", 0.6748, 0.8393, 0.9982], ["Ga", 0.5033, 0.0013, 0.0033], ["Ga", 0.6597, 0.3305, 0.9974], ["Ga", 0.8398, 0.6764, 0.9987], ["Ga", 0.8336, 0.1731, 0.9973], ["N", 0.1691, 0.6702, 0.0119], ["N", 0.3362, 0.0014, 0.0152], ["N", 0.1705, 0.1703, 0.0148], ["N", 0.3304, 0.5028, 0.0143], ["N", 0.5025, 0.8271, 0.0127], ["N", 0.5017, 0.3409, 0.0138], ["N", 0.6726, 0.6719, 0.0131], ["N", 0.8374, 0.0102, 0.0134], ["N", 0.6709, 0.1727, 0.0134], ["N", 0.8327, 0.5016, 0.0106], ["N", 0.0078, 0.8388, 0.0139], ["N", 0.006, 0.3361, 0.0124], ["Ga", 0.1686, 0.6688, 0.0535], ["Ga", 0.333, 0.9999, 0.0545], ["Ga", 0.1677, 0.1674, 0.0547], ["Ga", 0.3328, 0.5007, 0.0542], ["Ga", 0.5005, 0.8312, 0.0534], ["Ga", 0.5004, 0.3345, 0.0538], ["Ga", 0.6676, 0.6679, 0.0534], ["Ga", 0.8328, 0.0015, 0.0536], ["Ga", 0.6678, 0.1682, 0.0536], ["Ga", 0.8312, 0.4999, 0.0532], ["Ga", 0.0016, 0.8337, 0.0539], ["Ga", 0.0005, 0.332, 0.0538], ["N", 0.0, 0.5, 0.0672], ["N", 0.1667, 0.8333, 0.0672], ["N", 0.0, 0.0, 0.0672], ["N", 0.1667, 0.3333, 0.0672], ["N", 0.3333, 0.6667, 0.0672], ["N", 0.3333, 0.1667, 0.0672], ["N", 0.5, 0.5, 0.0672], ["N", 0.6667, 0.8333, 0.0672], ["N", 0.5, 0.0, 0.0672], ["N", 0.6667, 0.3333, 0.0672], ["N", 0.8333, 0.6667, 0.0672], ["N", 0.8333, 0.1667, 0.0672], ["Ga", 0.0, 0.5, 0.1078], ["Ga", 0.1667, 0.8333, 0.1078], ["Ga", 0.0, 0.0, 0.1078], ["Ga", 0.1667, 0.3333, 0.1078], ["Ga", 0.3333, 0.6667, 0.1078], ["Ga", 0.3333, 0.1667, 0.1078], ["Ga", 0.5, 0.5, 0.1078], ["Ga", 0.6667, 0.8333, 0.1078], ["Ga", 0.5, 0.0, 0.1078], ["Ga", 0.6667, 0.3333, 0.1078], ["Ga", 0.8333, 0.6667, 0.1078], ["Ga", 0.8333, 0.1667, 0.1078], ["N", 0.1667, 0.6667, 0.1211], ["N", 0.3333, 1.0, 0.1211], ["N", 0.1667, 0.1667, 0.1211], ["N", 0.3333, 0.5, 0.1211], ["N", 0.5, 0.8333, 0.1211], ["N", 0.5, 0.3333, 0.1211], ["N", 0.6667, 0.6667, 0.1211], ["N", 0.8333, 1.0, 0.1211], ["N", 0.6667, 0.1667, 0.1211], ["N", 0.8333, 0.5, 0.1211], ["N", 0.0, 0.8333, 0.1211], ["N", 1.0, 0.3333, 0.1211], ["Ga", 0.1667, 0.6667, 0.1617], ["Ga", 0.3333, 1.0, 0.1617], ["Ga", 0.1667, 0.1667, 0.1617], ["Ga", 0.3333, 0.5, 0.1617], ["Ga", 0.5, 0.8333, 0.1617], ["Ga", 0.5, 0.3333, 0.1617], ["Ga", 0.6667, 0.6667, 0.1617], ["Ga", 0.8333, 1.0, 0.1617], ["Ga", 0.6667, 0.1667, 0.1617], ["Ga", 0.8333, 0.5, 0.1617], ["Ga", 0.0, 0.8333, 0.1617], ["Ga", 1.0, 0.3333, 0.1617], ["N", 0.0, 0.5, 0.175], ["N", 0.1667, 0.8333, 0.175], ["N", 0.0, 0.0, 0.175], ["N", 0.1667, 0.3333, 0.175], ["N", 0.3333, 0.6667, 0.175], ["N", 0.3333, 0.1667, 0.175], ["N", 0.5, 0.5, 0.175], ["N", 0.6667, 0.8333, 0.175], ["N", 0.5, 0.0, 0.175], ["N", 0.6667, 0.3333, 0.175], ["N", 0.8333, 0.6667, 0.175], ["N", 0.8333, 0.1667, 0.175], ["Ga", 0.0, 0.5, 0.2156], ["Ga", 0.1667, 0.8333, 0.2156], ["Ga", 0.0, 0.0, 0.2156], ["Ga", 0.1667, 0.3333, 0.2156], ["Ga", 0.3333, 0.6667, 0.2156], ["Ga", 0.3333, 0.1667, 0.2156], ["Ga", 0.5, 0.5, 0.2156], ["Ga", 0.6667, 0.8333, 0.2156], ["Ga", 0.5, 0.0, 0.2156], ["Ga", 0.6667, 0.3333, 0.2156], ["Ga", 0.8333, 0.6667, 0.2156], ["Ga", 0.8333, 0.1667, 0.2156], ["N", 0.1667, 0.6667, 0.2289], ["N", 0.3333, 1.0, 0.2289], ["N", 0.1667, 0.1667, 0.2289], ["N", 0.3333, 0.5, 0.2289], ["N", 0.5, 0.8333, 0.2289], ["N", 0.5, 0.3333, 0.2289], ["N", 0.6667, 0.6667, 0.2289], ["N", 0.8333, 1.0, 0.2289], ["N", 0.6667, 0.1667, 0.2289], ["N", 0.8333, 0.5, 0.2289], ["N", 0.0, 0.8333, 0.2289], ["N", 1.0, 0.3333, 0.2289], ["H", 0.3333, 1.0, 0.2501], ["H", 0.1667, 0.1667, 0.2501], ["H", 0.3333, 0.5, 0.2501], ["H", 0.5, 0.8333, 0.2501], ["H", 0.6667, 0.6667, 0.2501], ["H", 0.6667, 0.1667, 0.2501], ["H", 0.8333, 0.5, 0.2501], ["H", 0.0, 0.8333, 0.2501], ["H", 1.0, 0.3333, 0.2501], ["N", 0.9761, 0.0343, 0.7654], ["N", 0.9697, 0.2663, 0.7303], ["O", 0.7115, 0.3194, 0.7081], ["O", 0.8082, 0.259, 0.9068], ["Ge", 0.9965, 0.7408, 0.8431], ["Ge", 0.8972, 0.1961, 0.8225], ["Ge", 0.4892, 0.6578, 0.8397], ["O", 0.4472, 0.5546, 0.7192], ["Si", 0.1177, 0.6021, 0.7289], ["Si", 0.5296, 0.2576, 0.6416], ["Si", 0.6229, 0.2809, 0.7904], ["O", 0.4995, 0.3661, 0.6585], ["Si", 0.4587, 0.6306, 0.6902], ["Si", 0.7473, 0.1641, 0.8786], ["Ge", 0.1946, 0.4147, 0.8429], ["N", 0.0142, 0.8454, 0.8142], ["O", 0.5023, 0.6541, 0.8034], ["Si", 0.1792, 0.1527, 0.9496], ["N", 0.0544, 0.3725, 0.8166], ["O", 0.5399, 0.5195, 0.7631], ["Si", 0.4444, 0.0227, 0.8985], ["O", 0.8254, 0.4888, 0.666], ["N", 0.6063, 0.6527, 0.6718], ["Ge", 0.9542, 0.4111, 0.7881], ["Ge", 0.6772, 0.5247, 0.8451], ["Si", 0.9813, 0.992, 0.6764], ["O", 0.042, 0.4499, 0.9367], ["O", 0.6845, 0.5703, 0.8103], ["O", 0.4492, 0.3775, 0.9299], ["O", 0.2585, 0.0673, 0.7447], ["Si", 0.6374, 0.1666, 0.6931], ["O", 0.3585, 0.1425, 0.8395], ["O", 0.197, 0.1611, 0.917], ["Ge", 0.0743, 0.4368, 0.6428], ["O", 0.1862, 0.6776, 0.9055], ["O", 0.0059, 0.3282, 0.6724], ["Si", 0.9177, 0.2817, 0.9317], ["O", 0.8455, 0.2355, 0.9621], ["O", 0.8924, 0.8848, 0.9181], ["O", 0.2023, 0.8573, 0.9602], ["Si", 0.2395, 0.7684, 0.6411], ["Ge", 0.3561, 0.8649, 0.9486], ["O", 0.8142, 0.8424, 0.7129], ["O", 0.7725, 0.0314, 0.8802], ["Si", 0.7537, 0.9248, 0.855], ["Ge", 0.8133, 0.9768, 0.629], ["O", 0.3595, 0.5125, 0.6667], ["Si", 0.3673, 0.4489, 0.9433], ["O", 0.1686, 0.6126, 0.6548], ["O", 0.7431, 0.8782, 0.9627], ["O", 0.462, 0.1467, 0.9189], ["O", 0.5003, 0.5256, 0.6189], ["N", 0.8542, 0.0132, 0.8259], ["Ge", 0.4394, 0.1553, 0.7365], ["O", 0.3158, 0.595, 0.8476], ["N", 0.1325, 0.8215, 0.6245], ["O", 0.5644, 0.5776, 0.8593], ["O", 0.938, 0.9169, 0.6164], ["O", 0.7304, 0.9882, 0.7445], ["Si", 0.4927, 0.5091, 0.6516], ["Si", 0.3455, 0.2444, 0.8165], ["Ge", 0.1734, 0.1485, 0.7615], ["N", 0.949, 0.4526, 0.6204], ["Si", 0.9349, 0.2096, 0.6964], ["O", 0.2263, 0.7691, 0.724], ["O", 0.7511, 0.5735, 0.7097], ["O", 0.9893, 0.19, 0.924], ["O", 0.585, 0.1786, 0.6618], ["O", 0.2928, 0.9369, 0.8845], ["O", 0.4587, 0.3175, 0.7258], ["O", 0.4566, 0.7742, 0.6952], ["O", 0.4934, 0.3123, 0.7985], ["O", 0.1925, 0.5163, 0.7162], ["Ge", 0.5321, 0.1855, 0.8463], ["O", 0.0151, 0.1148, 0.6982], ["N", 0.2437, 0.3357, 0.7495], ["Si", 0.0349, 0.8795, 0.6402], ["O", 0.589, 0.8357, 0.8478], ["O", 0.3459, 0.7811, 0.6157], ["N", 0.8459, 0.2165, 0.7865], ["O", 0.2146, 0.1495, 0.7962], ["N", 0.4827, 0.0539, 0.7111], ["Ge", 0.3677, 0.8677, 0.7008], ["O", 0.4452, 0.8992, 0.9172], ["Si", 0.8303, 0.4914, 0.6327], ["O", 0.8512, 0.5734, 0.8491], ["Si", 0.9454, 0.8858, 0.8867], ["O", 0.1736, 0.3948, 0.621], ["O", 0.6098, 0.3163, 0.9613], ["O", 0.8759, 0.735, 0.9628], ["Si", 0.6177, 0.6277, 0.7882], ["N", 0.3212, 0.1562, 0.9635], ["O", 0.4652, 0.5577, 0.9666], ["Ge", 0.8069, 0.8807, 0.7472], ["O", 0.1124, 0.0404, 0.6542], ["O", 0.8715, 0.1452, 0.6177], ["O", 0.027, 0.0219, 0.9634], ["O", 0.8377, 0.9822, 0.6638], ["O", 0.5706, 0.1971, 0.761], ["N", 0.57, 0.0987, 0.8741], ["Si", 0.1961, 0.5725, 0.9273], ["N", 0.1157, 0.3435, 0.8752], ["Ge", 0.8745, 0.1395, 0.7575], ["Si", 0.4244, 0.4306, 0.7399], ["O", 0.503, 0.9781, 0.9668], ["O", 0.9723, 0.5526, 0.7127], ["O", 0.0339, 0.0445, 0.8754], ["O", 0.8175, 0.2405, 0.8496], ["Si", 0.8173, 0.4806, 0.6999], ["O", 0.831, 0.627, 0.62], ["O", 0.7635, 0.1312, 0.692], ["O", 0.7873, 0.4143, 0.7885], ["O", 0.3158, 0.3621, 0.8293], ["O", 0.4136, 0.1596, 0.6193], ["Si", 0.8726, 0.8684, 0.9503], ["N", 0.0186, 0.7889, 0.882], ["O", 0.6721, 0.3569, 0.6212], ["O", 0.3013, 0.5114, 0.9216], ["O", 0.6528, 0.8549, 0.617], ["N", 0.0858, 0.5084, 0.7606], ["O", 0.6054, 0.3568, 0.8581], ["Si", 0.4679, 0.2489, 0.9431], ["O", 0.3097, 0.8755, 0.6671], ["O", 0.8067, 0.821, 0.8666], ["N", 0.9417, 0.8173, 0.6711], ["O", 0.1446, 0.716, 0.8499], ["O", 0.6042, 0.1711, 0.8149], ["O", 0.2865, 0.6748, 0.9563], ["Ge", 0.772, 0.7094, 0.6878], ["Si", 0.1319, 0.3981, 0.7411], ["Ge", 0.0911, 0.1996, 0.8936], ["O", 0.215, 0.3194, 0.9613], ["Si", 0.1653, 0.7767, 0.8815], ["Ge", 0.9102, 0.9112, 0.8023], ["N", 0.7624, 0.7815, 0.7779]]}, "definitions": "The barrier for holes is the channel's valence edge less the insulator's, and that for electrons is the insulator's conduction edge less the channel's. By our own rule, the glass's valence edge passes over one filled level for every 20 anions, which in oxides usually puts it 0.2 to 0.7 eV under the highest, and with nitrogen can put it further. Its conduction edge passes over up to as many empty levels that are spread over fewer than ten atoms.", "run_times": ["r²SCAN and HSE06 on the channel's crystal (4 atoms): 11 s on 16 vCPUs (Intel Xeon).", "melt, quench and vibrations of the glass with PET-MAD, 6 runs (118 atoms): 2,638 to 5,033 s each on 4 vCPUs (AMD EPYC).", "r²SCAN relaxation of the glass in the DFT code, 6 runs (118 atoms): 192 to 680 s each on 16 vCPUs (AMD EPYC, Intel Xeon).", "levels of the glass in the DFT code, once with HSE06 and twice with dielectric-dependent PBE0, 6 runs (118 atoms): 280 to 522 s each on 16 vCPUs (AMD EPYC, Intel Xeon).", "melt and quench of the insulator on the channel with PET-MAD, 10 runs (303 atoms): 642 to 4,480 s each on 16 vCPUs (AMD EPYC, Intel Xeon).", "r²SCAN relaxation of the stack in the DFT code, 10 runs (393 atoms): 382 to 1,134 s each on 16 vCPUs (AMD EPYC, Intel Xeon)."]}